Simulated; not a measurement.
{"formula": "Cu3SbS4", "space_group": "I-42m", "property": "core-level shift in X-ray photoemission", "of": {"line": "Sb 3d", "reference": "antimony, in space group 166"}, "method": {"name": "r²SCAN without spin–orbit coupling, with a core electron lifted to the Fermi level on one atom in a supercell of 64 atoms, and the valence electrons relaxed (ΔSCF). Our own script subtracts the reference crystal's result", "program": "VASP 6.6.1", "known_error": "In our tests on 43 lines of metals it missed the measured shifts by 0.3 eV on average, and Pd's and Pt's in intermetallics were about 0.6 too high."}, "notes": ["A positive shift is a higher binding energy than the reference's. The initial-state part is from the level's depth in the ground state, and the screening part is positive where the hole is screened less well than in the reference. Satellites, vibrations and surfaces are left out.", "The level's depth is from the crystal's own cell, and the screening part from two runs of the supercell with the same settings, with the hole and without. There the hole's atom is a species of its own, and the others may have softer PAW files.", "The reference was calculated at its measured structure.", "The remaining notes are on the crystal's structure and ground state.", "r²SCAN puts Cu's and Ag's filled d levels too high, so such a compound's gap is typically 0.6 to 1.1 eV too narrow, and can close."], "values": {"binding_energy_from_the_fermi_level_eV": 529.33, "binding_energy_shift_eV": 1.13, "initial_state_part_eV": 1.05, "screening_part_eV": 0.09, "counted_from": "the Fermi level", "reference_counted_from": "the Fermi level"}, "structure": {"cell": {"a": 5.371, "c": 10.741}, "sites": [["Cu", "2a", 0, 0, 0], ["Cu", "4d", 0, 0.5, 0.25], ["Sb", "2b", 0, 0, 0.5], ["S", "8i", 0.238, 0.238, 0.1317]], "relaxed_in": "r²SCAN", "starting_structure": "a measured one from the Crystallography Open Database"}, "ground_state": {"method": "r²SCAN", "program": "our DFT code", "energy_above_hull_meV_per_atom": 15, "magnetic_order": "none"}, "run_times": {"this_property": ["VASP, r²SCAN ground state with its core levels, 2 runs: 48 s (2 atoms, 3,584 k-points) and 55 s (8 atoms, 600 k-points) on 16 vCPUs.", "VASP, r²SCAN ΔSCF core-level binding energy from a ground state and a core-hole run, 2 runs: 2.2 min (32 atoms, 3×3×3 k-mesh) and 13 min (64 atoms, 16 k-points) on 16 vCPUs (AMD EPYC).", "Together these used 4.5 vCPU-hours.", "Its runs, timed or not, include those on its reference."]}}